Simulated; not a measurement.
{"series": "abstraction by a radical, as the reaction changes (crystal: Si; face: (001)-2×1 with unrebonded SB steps; cover of the other sites: H; at a surface Si atom at a step's edge)", "what_changes": "the reaction", "about": "These values are gathered from the members' own records, and the series may have further members that aren't given here. A pair of members is compared in the methods that have both. The methods disagree on it if two put it in opposite orders, each by more than any stated margin, and it's otherwise too close to tell if one is within that margin. Signs are counted likewise. A percentage is null where the mean size is within the margin. Agreement between methods doesn't show that they're right.", "quantities": [{"quantity": "the barrier from the lowest earlier minimum on the surface to the saddle, in eV", "methods_and_checks": [{"for": ["Cl(g) + H* → HCl(g)", "SiH₃(g) + H* → SiH₄(g)"], "about": "Plane-wave PAW DFT on slabs in the DFT code, with no zero-point terms. A learned potential proposed the structures, r²SCAN+rVV10 converged them, and any other method is a single point on those. This sort of step missed our check against measurements. Against 3 measured activation energies for an H atom to take hydrogen from silicon or diamond, with zero-point terms added and the lowest of our mechanisms for each, r²SCAN+rVV10 was off by 0.15 eV on average (131% of their mean size), and too low in each. Most of that error is diamond's, as silicon has almost no barrier. RPBE has no dispersion term, so can put a state that dispersion binds, as it does a large adsorbed molecule, far too high. The methods' agreement is therefore also counted without it. A value “on a cluster” is a hybrid's on the slab, corrected to the named method on a cluster that is cut from it, and so isn't independent of that hybrid's."}, {"for": ["H(g) + H* → H₂(g)"], "about": "Plane-wave PAW DFT on slabs in the DFT code, with no zero-point terms. A learned potential proposed the structures, r²SCAN+rVV10 converged them, and any other method is a single point on those. This sort of step missed our check against measurements. Against 3 measured activation energies for an H atom to take hydrogen from silicon or diamond, with zero-point terms added and the lowest of our mechanisms for each, r²SCAN+rVV10 was off by 0.15 eV on average (131% of their mean size), and too low in each. Most of that error is diamond's, as silicon has almost no barrier. RPBE has no dispersion term, so can put a state that dispersion binds, as it does a large adsorbed molecule, far too high. The methods' agreement is therefore also counted without it."}], "members": [{"member": "Cl(g) + H* → HCl(g)", "note": "Its own record lists a doubt. It counts from the gas bound at another site.", "r²SCAN+rVV10": 1.01, "HSE06-D3(BJ)": 1.13, "rev-vdW-DF2": 0.88, "RPBE": 0.92, "ωB97M-V on a cluster": 1.27}, {"member": "H(g) + H* → H₂(g)", "note": "No path was found."}, {"member": "SiH₃(g) + H* → SiH₄(g)", "note": "Its own record lists a doubt.", "r²SCAN+rVV10": 0.26, "CCSD(T) on a cluster": 0.18, "HSE06-D3(BJ)": 0.23, "rev-vdW-DF2": 0.28, "RPBE": 0.19, "ωB97M-V on a cluster": 0.22}], "agreement": {"margin": 0.03, "all methods but RPBE and ωB97M-V on a cluster and CCSD(T) on a cluster": {"on_each_member's_sign": {"agree": 2, "disagree": 0}, "on_each_pair's_order": {"agree": 1, "disagree": 0}}, "all methods": {"on_each_member's_sign": {"agree": 2, "disagree": 0}, "on_each_pair's_order": {"agree": 1, "disagree": 0}}, "HSE06-D3(BJ) against r²SCAN+rVV10": {"on_each_member's_sign": {"agree": 2, "disagree": 0}, "on_each_pair's_order": {"agree": 1, "disagree": 0}, "mean_difference": 0.045, "mean_absolute_difference_as_percent_of_the_mean_size": 11.8, "mean_absolute_difference_in_changes_between_members_as_percent_of_their_mean_size": 20.0}, "rev-vdW-DF2 against r²SCAN+rVV10": {"on_each_member's_sign": {"agree": 2, "disagree": 0}, "on_each_pair's_order": {"agree": 1, "disagree": 0}, "mean_difference": -0.055, "mean_absolute_difference_as_percent_of_the_mean_size": 11.8, "mean_absolute_difference_in_changes_between_members_as_percent_of_their_mean_size": 20.0}, "RPBE against r²SCAN+rVV10": {"on_each_member's_sign": {"agree": 2, "disagree": 0}, "on_each_pair's_order": {"agree": 1, "disagree": 0}, "mean_difference": -0.08, "mean_absolute_difference_as_percent_of_the_mean_size": 12.6, "mean_absolute_difference_in_changes_between_members_as_percent_of_their_mean_size": 2.7}, "ωB97M-V on a cluster against r²SCAN+rVV10": {"on_each_member's_sign": {"agree": 2, "disagree": 0}, "on_each_pair's_order": {"agree": 1, "disagree": 0}, "mean_difference": 0.11, "mean_absolute_difference_as_percent_of_the_mean_size": 23.6, "mean_absolute_difference_in_changes_between_members_as_percent_of_their_mean_size": 40.0}}}, {"quantity": "the largest rise on the whole way from the reactants to the products, any desorption included, in eV", "methods_and_checks": [{"for": ["Cl(g) + H* → HCl(g)", "SiH₃(g) + H* → SiH₄(g)"], "about": "Plane-wave PAW DFT on slabs in the DFT code, with no zero-point terms. A learned potential proposed the structures, r²SCAN+rVV10 converged them, and any other method is a single point on those. This sort of step missed our check against measurements. Against 3 measured activation energies for an H atom to take hydrogen from silicon or diamond, with zero-point terms added and the lowest of our mechanisms for each, r²SCAN+rVV10 was off by 0.15 eV on average (131% of their mean size), and too low in each. Most of that error is diamond's, as silicon has almost no barrier. RPBE has no dispersion term, so can put a state that dispersion binds, as it does a large adsorbed molecule, far too high. The methods' agreement is therefore also counted without it. A value “on a cluster” is a hybrid's on the slab, corrected to the named method on a cluster that is cut from it, and so isn't independent of that hybrid's."}, {"for": ["H(g) + H* → H₂(g)"], "about": "Plane-wave PAW DFT on slabs in the DFT code, with no zero-point terms. A learned potential proposed the structures, r²SCAN+rVV10 converged them, and any other method is a single point on those. This sort of step missed our check against measurements. Against 3 measured activation energies for an H atom to take hydrogen from silicon or diamond, with zero-point terms added and the lowest of our mechanisms for each, r²SCAN+rVV10 was off by 0.15 eV on average (131% of their mean size), and too low in each. Most of that error is diamond's, as silicon has almost no barrier. RPBE has no dispersion term, so can put a state that dispersion binds, as it does a large adsorbed molecule, far too high. The methods' agreement is therefore also counted without it."}], "members": [{"member": "Cl(g) + H* → HCl(g)", "note": "Its own record lists a doubt. It counts from the gas bound at another site.", "r²SCAN+rVV10": 1.01, "HSE06-D3(BJ)": 1.13, "rev-vdW-DF2": 0.88, "RPBE": 0.92, "ωB97M-V on a cluster": 1.27}, {"member": "H(g) + H* → H₂(g)", "note": "No path was found."}, {"member": "SiH₃(g) + H* → SiH₄(g)", "note": "Its own record lists a doubt.", "r²SCAN+rVV10": 0.26, "CCSD(T) on a cluster": 0.27, "HSE06-D3(BJ)": 0.33, "rev-vdW-DF2": 0.28, "RPBE": 0.2, "ωB97M-V on a cluster": 0.29}], "agreement": {"margin": 0.03, "all methods but RPBE and ωB97M-V on a cluster and CCSD(T) on a cluster": {"on_each_member's_sign": {"agree": 2, "disagree": 0}, "on_each_pair's_order": {"agree": 1, "disagree": 0}}, "all methods": {"on_each_member's_sign": {"agree": 2, "disagree": 0}, "on_each_pair's_order": {"agree": 1, "disagree": 0}}, "HSE06-D3(BJ) against r²SCAN+rVV10": {"on_each_member's_sign": {"agree": 2, "disagree": 0}, "on_each_pair's_order": {"agree": 1, "disagree": 0}, "mean_difference": 0.095, "mean_absolute_difference_as_percent_of_the_mean_size": 15.0, "mean_absolute_difference_in_changes_between_members_as_percent_of_their_mean_size": 6.7}, "rev-vdW-DF2 against r²SCAN+rVV10": {"on_each_member's_sign": {"agree": 2, "disagree": 0}, "on_each_pair's_order": {"agree": 1, "disagree": 0}, "mean_difference": -0.055, "mean_absolute_difference_as_percent_of_the_mean_size": 11.8, "mean_absolute_difference_in_changes_between_members_as_percent_of_their_mean_size": 20.0}, "RPBE against r²SCAN+rVV10": {"on_each_member's_sign": {"agree": 2, "disagree": 0}, "on_each_pair's_order": {"agree": 1, "disagree": 0}, "mean_difference": -0.075, "mean_absolute_difference_as_percent_of_the_mean_size": 11.8, "mean_absolute_difference_in_changes_between_members_as_percent_of_their_mean_size": 4.0}, "ωB97M-V on a cluster against r²SCAN+rVV10": {"on_each_member's_sign": {"agree": 2, "disagree": 0}, "on_each_pair's_order": {"agree": 1, "disagree": 0}, "mean_difference": 0.145, "mean_absolute_difference_as_percent_of_the_mean_size": 22.8, "mean_absolute_difference_in_changes_between_members_as_percent_of_their_mean_size": 30.7}}}, {"quantity": "the saddle's energy from the gas, in eV", "methods_and_checks": [{"for": ["Cl(g) + H* → HCl(g)", "SiH₃(g) + H* → SiH₄(g)"], "about": "Plane-wave PAW DFT on slabs in the DFT code, with no zero-point terms. A learned potential proposed the structures, r²SCAN+rVV10 converged them, and any other method is a single point on those. This sort of step missed our check against measurements. Against 3 measured activation energies for an H atom to take hydrogen from silicon or diamond, with zero-point terms added and the lowest of our mechanisms for each, r²SCAN+rVV10 was off by 0.15 eV on average (131% of their mean size), and too low in each. Most of that error is diamond's, as silicon has almost no barrier. RPBE has no dispersion term, so can put a state that dispersion binds, as it does a large adsorbed molecule, far too high. The methods' agreement is therefore also counted without it. A value “on a cluster” is a hybrid's on the slab, corrected to the named method on a cluster that is cut from it, and so isn't independent of that hybrid's."}, {"for": ["H(g) + H* → H₂(g)"], "about": "Plane-wave PAW DFT on slabs in the DFT code, with no zero-point terms. A learned potential proposed the structures, r²SCAN+rVV10 converged them, and any other method is a single point on those. This sort of step missed our check against measurements. Against 3 measured activation energies for an H atom to take hydrogen from silicon or diamond, with zero-point terms added and the lowest of our mechanisms for each, r²SCAN+rVV10 was off by 0.15 eV on average (131% of their mean size), and too low in each. Most of that error is diamond's, as silicon has almost no barrier. RPBE has no dispersion term, so can put a state that dispersion binds, as it does a large adsorbed molecule, far too high. The methods' agreement is therefore also counted without it."}], "members": [{"member": "Cl(g) + H* → HCl(g)", "note": "Its own record lists a doubt.", "r²SCAN+rVV10": -0.88, "HSE06-D3(BJ)": -0.75, "rev-vdW-DF2": -1.02, "RPBE": -0.56, "ωB97M-V on a cluster": -0.54}, {"member": "H(g) + H* → H₂(g)", "note": "No path was found."}, {"member": "SiH₃(g) + H* → SiH₄(g)", "note": "Its own record lists a doubt.", "r²SCAN+rVV10": -0.17, "CCSD(T) on a cluster": -0.11, "HSE06-D3(BJ)": -0.3, "rev-vdW-DF2": -0.23, "RPBE": 0.2, "ωB97M-V on a cluster": -0.15}], "agreement": {"margin": 0.03, "all methods but RPBE and ωB97M-V on a cluster and CCSD(T) on a cluster": {"on_each_member's_sign": {"agree": 2, "disagree": 0}, "on_each_pair's_order": {"agree": 1, "disagree": 0}}, "all methods": {"on_each_member's_sign": {"agree": 1, "disagree": 1}, "on_each_pair's_order": {"agree": 1, "disagree": 0}}, "HSE06-D3(BJ) against r²SCAN+rVV10": {"on_each_member's_sign": {"agree": 2, "disagree": 0}, "on_each_pair's_order": {"agree": 1, "disagree": 0}, "mean_difference": 0.0, "mean_absolute_difference_as_percent_of_the_mean_size": 24.8, "mean_absolute_difference_in_changes_between_members_as_percent_of_their_mean_size": 36.6}, "rev-vdW-DF2 against r²SCAN+rVV10": {"on_each_member's_sign": {"agree": 2, "disagree": 0}, "on_each_pair's_order": {"agree": 1, "disagree": 0}, "mean_difference": -0.1, "mean_absolute_difference_as_percent_of_the_mean_size": 19.0, "mean_absolute_difference_in_changes_between_members_as_percent_of_their_mean_size": 11.3}, "RPBE against r²SCAN+rVV10": {"on_each_member's_sign": {"agree": 1, "disagree": 1}, "on_each_pair's_order": {"agree": 1, "disagree": 0}, "mean_difference": 0.345, "mean_absolute_difference_as_percent_of_the_mean_size": 65.7, "mean_absolute_difference_in_changes_between_members_as_percent_of_their_mean_size": 7.0}, "ωB97M-V on a cluster against r²SCAN+rVV10": {"on_each_member's_sign": {"agree": 2, "disagree": 0}, "on_each_pair's_order": {"agree": 1, "disagree": 0}, "mean_difference": 0.18, "mean_absolute_difference_as_percent_of_the_mean_size": 34.3, "mean_absolute_difference_in_changes_between_members_as_percent_of_their_mean_size": 45.1}}}, {"quantity": "the adsorption energy, in eV", "methods_and_checks": ["Plane-wave PAW DFT on slabs in the DFT code, with no zero-point terms. A learned potential proposed the structures, r²SCAN+rVV10 converged them, and any other method is a single point on those. This sort of step missed our check against measurements. Against 3 measured activation energies for an H atom to take hydrogen from silicon or diamond, with zero-point terms added and the lowest of our mechanisms for each, r²SCAN+rVV10 was off by 0.15 eV on average (131% of their mean size), and too low in each. Most of that error is diamond's, as silicon has almost no barrier. RPBE has no dispersion term, so can put a state that dispersion binds, as it does a large adsorbed molecule, far too high. The methods' agreement is therefore also counted without it. A value “on a cluster” is a hybrid's on the slab, corrected to the named method on a cluster that is cut from it, and so isn't independent of that hybrid's."], "members": [{"member": "Cl(g) + H* → HCl(g)", "note": "Its own record lists a doubt. In its adsorbed state the surface is already a radical, so the gas has begun to react.", "r²SCAN+rVV10": -1.89, "HSE06-D3(BJ)": -1.88, "rev-vdW-DF2": -1.9, "RPBE": -1.48, "ωB97M-V on a cluster": -1.81}, {"member": "SiH₃(g) + H* → SiH₄(g)", "note": "Its own record lists a doubt.", "r²SCAN+rVV10": -0.43, "CCSD(T) on a cluster": -0.29, "HSE06-D3(BJ)": -0.53, "rev-vdW-DF2": -0.5, "RPBE": 0.01, "ωB97M-V on a cluster": -0.37}], "agreement": {"margin": 0.03, "all methods but RPBE and ωB97M-V on a cluster and CCSD(T) on a cluster": {"on_each_member's_sign": {"agree": 2, "disagree": 0}, "on_each_pair's_order": {"agree": 1, "disagree": 0}}, "all methods": {"on_each_member's_sign": {"agree": 1, "disagree": 0, "too_close_to_tell": 1}, "on_each_pair's_order": {"agree": 1, "disagree": 0}}, "HSE06-D3(BJ) against r²SCAN+rVV10": {"on_each_member's_sign": {"agree": 2, "disagree": 0}, "on_each_pair's_order": {"agree": 1, "disagree": 0}, "mean_difference": -0.045, "mean_absolute_difference_as_percent_of_the_mean_size": 4.7, "mean_absolute_difference_in_changes_between_members_as_percent_of_their_mean_size": 7.5}, "rev-vdW-DF2 against r²SCAN+rVV10": {"on_each_member's_sign": {"agree": 2, "disagree": 0}, "on_each_pair's_order": {"agree": 1, "disagree": 0}, "mean_difference": -0.04, "mean_absolute_difference_as_percent_of_the_mean_size": 3.4, "mean_absolute_difference_in_changes_between_members_as_percent_of_their_mean_size": 4.1}, "RPBE against r²SCAN+rVV10": {"on_each_member's_sign": {"agree": 1, "disagree": 0, "too_close_to_tell": 1}, "on_each_pair's_order": {"agree": 1, "disagree": 0}, "mean_difference": 0.425, "mean_absolute_difference_as_percent_of_the_mean_size": 36.6, "mean_absolute_difference_in_changes_between_members_as_percent_of_their_mean_size": 2.1}, "ωB97M-V on a cluster against r²SCAN+rVV10": {"on_each_member's_sign": {"agree": 2, "disagree": 0}, "on_each_pair's_order": {"agree": 1, "disagree": 0}, "mean_difference": 0.07, "mean_absolute_difference_as_percent_of_the_mean_size": 6.0, "mean_absolute_difference_in_changes_between_members_as_percent_of_their_mean_size": 1.4}}}, {"quantity": "the reaction energy, in eV", "methods_and_checks": [{"for": ["Cl(g) + H* → HCl(g)", "SiH₃(g) + H* → SiH₄(g)"], "about": "Plane-wave PAW DFT on slabs in the DFT code, with no zero-point terms. A learned potential proposed the structures, r²SCAN+rVV10 converged them, and any other method is a single point on those. This sort of step missed our check against measurements. Against 3 measured activation energies for an H atom to take hydrogen from silicon or diamond, with zero-point terms added and the lowest of our mechanisms for each, r²SCAN+rVV10 was off by 0.15 eV on average (131% of their mean size), and too low in each. Most of that error is diamond's, as silicon has almost no barrier. RPBE has no dispersion term, so can put a state that dispersion binds, as it does a large adsorbed molecule, far too high. The methods' agreement is therefore also counted without it. A value “on a cluster” is a hybrid's on the slab, corrected to the named method on a cluster that is cut from it, and so isn't independent of that hybrid's."}, {"for": ["H(g) + H* → H₂(g)"], "about": "Plane-wave PAW DFT on slabs in the DFT code, with no zero-point terms. A learned potential proposed the structures, r²SCAN+rVV10 converged them, and any other method is a single point on those. This sort of step missed our check against measurements. Against 3 measured activation energies for an H atom to take hydrogen from silicon or diamond, with zero-point terms added and the lowest of our mechanisms for each, r²SCAN+rVV10 was off by 0.15 eV on average (131% of their mean size), and too low in each. Most of that error is diamond's, as silicon has almost no barrier. RPBE has no dispersion term, so can put a state that dispersion binds, as it does a large adsorbed molecule, far too high. The methods' agreement is therefore also counted without it."}], "members": [{"member": "Cl(g) + H* → HCl(g)", "note": "Its own record lists a doubt.", "r²SCAN+rVV10": -1.13, "HSE06-D3(BJ)": -1.13, "rev-vdW-DF2": -1.15, "RPBE": -1.18, "ωB97M-V on a cluster": -1.0}, {"member": "H(g) + H* → H₂(g)", "r²SCAN+rVV10": -1.19, "HSE06-D3(BJ)": -1.11, "rev-vdW-DF2": -1.3, "RPBE": -1.26}, {"member": "SiH₃(g) + H* → SiH₄(g)", "note": "Its own record lists a doubt.", "r²SCAN+rVV10": -0.52, "CCSD(T) on a cluster": -0.57, "HSE06-D3(BJ)": -0.56, "rev-vdW-DF2": -0.55, "RPBE": -0.57, "ωB97M-V on a cluster": -0.58}], "agreement": {"margin": 0.03, "all methods but RPBE and ωB97M-V on a cluster and CCSD(T) on a cluster": {"on_each_member's_sign": {"agree": 3, "disagree": 0}, "on_each_pair's_order": {"agree": 2, "disagree": 0, "too_close_to_tell": 1}}, "all methods": {"on_each_member's_sign": {"agree": 3, "disagree": 0}, "on_each_pair's_order": {"agree": 2, "disagree": 0, "too_close_to_tell": 1}}, "HSE06-D3(BJ) against r²SCAN+rVV10": {"on_each_member's_sign": {"agree": 3, "disagree": 0}, "on_each_pair's_order": {"agree": 2, "disagree": 0, "too_close_to_tell": 1}, "mean_difference": 0.0133, "mean_absolute_difference_as_percent_of_the_mean_size": 4.2, "mean_absolute_difference_in_changes_between_members_as_percent_of_their_mean_size": 17.9}, "rev-vdW-DF2 against r²SCAN+rVV10": {"on_each_member's_sign": {"agree": 3, "disagree": 0}, "on_each_pair's_order": {"agree": 3, "disagree": 0}, "mean_difference": -0.0533, "mean_absolute_difference_as_percent_of_the_mean_size": 5.6, "mean_absolute_difference_in_changes_between_members_as_percent_of_their_mean_size": 13.4}, "RPBE against r²SCAN+rVV10": {"on_each_member's_sign": {"agree": 3, "disagree": 0}, "on_each_pair's_order": {"agree": 3, "disagree": 0}, "mean_difference": -0.0567, "mean_absolute_difference_as_percent_of_the_mean_size": 6.0, "mean_absolute_difference_in_changes_between_members_as_percent_of_their_mean_size": 3.0}, "ωB97M-V on a cluster against r²SCAN+rVV10": {"on_each_member's_sign": {"agree": 2, "disagree": 0}, "on_each_pair's_order": {"agree": 1, "disagree": 0}, "mean_difference": 0.035, "mean_absolute_difference_as_percent_of_the_mean_size": 11.5, "mean_absolute_difference_in_changes_between_members_as_percent_of_their_mean_size": 31.1}}}]}